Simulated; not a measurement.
{"formula": "B4C", "space_group": "Cm", "property": "relaxed structure and ground state", "method": {"name": "revPBE", "program": "dft", "in_general": "The crystal is relaxed with density functional theory in a plane-wave PAW code, using revPBE, a GGA functional, with spin. DFT starts from a learned potential's guess (PET-MAD or PET-OMat) where that lies near the starting structure, and from the starting structure too where the guess goes far. A few collinear magnetic orders are tried wherever a moment survives, and the relaxation keeps the starting symmetry unless such an order lowers it. All this is at 0 K, for perfectly ordered crystals, without zero-point energy, spin–orbit coupling, a Hubbard U or long-range dispersion forces.", "caveats": ["Real boron carbide has mostly B₁₁C icosahedra and C–B–C chains, and is rhombohedral because the C takes different places in different icosahedra. In this ordered monoclinic model it always takes the same."]}, "structure": {"cell": {"a": 8.816, "b": 5.63, "c": 5.081, "beta": 118.86}, "sites": [["B", "2a", 0, 0, 0], ["B", "2a", 0.1854, 0, 0.6568], ["B", "2a", 0.3834, 0, 0.6311], ["B", "2a", 0.6941, 0, 0.8089], ["B", "4b", 0.0249, 0.1625, 0.324], ["B", "4b", 0.1327, 0.2566, 0.1185], ["B", "4b", 0.2509, 0.2543, 0.514], ["B", "4b", 0.3567, 0.161, 0.3042], ["C", "2a", 0.1965, 0, 0.9942], ["C", "2a", 0.5727, 0, 0.9234], ["C", "2a", 0.8176, 0, 0.7007]], "relaxed_in": "revPBE", "starting_structure": "a calculated one from the Materials Project", "before_relaxation": {"space_group": "Cm", "cell": {"a": 8.755, "b": 5.594, "c": 5.046, "beta": 118.8}, "sites": [["B", "2a", 0, 0, 0], ["B", "2a", 0.1852, 0, 0.6566], ["B", "2a", 0.3833, 0, 0.631], ["B", "2a", 0.6939, 0, 0.8082], ["B", "4b", 0.0248, 0.1625, 0.3239], ["B", "4b", 0.1327, 0.2569, 0.1184], ["B", "4b", 0.2509, 0.2544, 0.5141], ["B", "4b", 0.3566, 0.161, 0.3039], ["C", "2a", 0.1964, 0, 0.9943], ["C", "2a", 0.5729, 0, 0.9228], ["C", "2a", 0.8176, 0, 0.7012]]}}, "values": {"volume_Å3_per_atom": 7.36, "density_g_per_cm3": 2.49, "formation_energy_eV_per_atom": -0.094, "band_gap_eV": 2.9, "least_direct_gap_eV": 3.12, "magnetic_order": "none"}, "notes_on_the_results": {"notes": ["Relaxed B₄C: space group Cm, 15 atoms in the primitive cell, 7.36 Å³ per atom, 2.49 g/cm³", "Neighbours: B1 and B6 have 2 C at 1.59 to 1.77 Å and 4 B at 1.76 to 1.81 Å. B2, B3 and B7 have 1 C at 1.61 to 1.67 Å and 5 B at 1.76 to 1.84 Å. B4 has 2 C at 1.44 Å (179° apart). B5 has 6 B at 1.75 to 1.84 Å. B8 has 5 B (1 at 1.75, 1 at 1.80 and 3 at 1.81 Å) and 1 C at 1.77 Å. C1 has 6 B (1 at 1.67, 1 at 1.75 and 4 at 1.77 Å). C2 and C3 have 4 B at 1.44 to 1.62 Å.", "Formation energy: −0.094 eV per atom, from α-rhombohedral B (space group R-3m) and graphite (space group P6_3/mmc).", "Magnetism: no moments survive from a start with parallel spins.", "Band gap (revPBE): 2.90 eV, indirect, from the zone-boundary point k = (1, 0, 0) to the zone-boundary point k = (0, 0, 0.5). The least direct gap is 3.12 eV, at the zone-boundary point k = (0, 0, 0.5). Here k is in the reciprocal axes of the conventional cell."]}, "run_times": {"this_calculation": ["The learned potential PET-MAD, first guess at the structure, which DFT may not use (15 atoms): 10 s on 4 vCPUs (AMD EPYC).", "revPBE single point, 2 runs (15 atoms): 7 s (80 k-points, spin-polarised) and 11 s (392 k-points) on 4 vCPUs (Intel Xeon).", "revPBE relaxation (15 atoms, 80 k-points, 7 steps): 17 s on 4 vCPUs (Intel Xeon).", "revPBE single point with band energies, 2 runs (15 atoms, 80 k-points): 8 s (bands at 10 k-points) and 26 s (bands at 140 k-points) on 4 vCPUs (Intel Xeon).", "Together these used 5.3 vCPU-minutes."]}}